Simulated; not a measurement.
{"formula": "Ga4Sb3As", "space_group": "I-42m", "property": "point defect", "of": {"defect": "Ga vacancy"}, "method": {"name": "HSE06 supercell at one k-point, with the atoms held where r²SCAN+rVV10 left them after a search in PBEsol, and corrected for its size", "program": "VASP 6.6.1, with our DFT code for the band gap and the permittivities, our DFT code for the step to the valence-band top, and pydefect 0.10.1 for the correction", "known_error": "This sort of defect wasn't checked systematically, but donors' levels deeper than 0.1 eV were 0.3 eV from measured ones on average, and anion vacancies' 0.5 eV. Any check of this hybrid's levels against measurement, here or in the notes, used r²SCAN's step from the supercell's highest filled level to the valence-band top. None was repeated with the hybrid's own step, which is used here. That step is calculated in our DFT code, and is taken to be the same in VASP."}, "notes": ["Charges from +1 to −3 were calculated, in a supercell of 48 atoms whose images lie 11.2 Å apart. There, at one mean-value k-point, away from Γ, VASP relaxed 27 defect structures with PBEsol, and then, with r²SCAN+rVV10, the best at each charge that the defect held. A relaxation stops, often at its first step in the second functional, once it is predicted to gain under 4 meV more in the first or 8 meV in the second, and that gain is counted. One that runs out of steps may have up to 50 meV left. The size correction (after Kumagai and Oba) uses a static permittivity of 14.6, from our DFT code's perturbation theory with r²SCAN. That functional gives this crystal a direct gap of only 0.52 eV, so the permittivity is a rough one, from a coarse k-mesh that avoids the points of high symmetry.", "The remaining notes are on the crystal's structure and ground state.", "Without spin–orbit coupling, a narrow gap in r²SCAN+rVV10 of a compound of Sb, Te, Hg or Tl can be too wide as well as too narrow.", "With spin–orbit coupling a gap in r²SCAN+rVV10 is usually too narrow, so it needn't be nearer the real one than the gap without."], "caution": "Some of these results are doubtful; see the notes after them.", "structure": {"cell": {"a": 5.991, "c": 11.97}, "sites": [["Ga", "8i", 0.2371, 0.2371, 0.3794], ["Sb", "2a", 0, 0, 0], ["Sb", "4d", 0, 0.5, 0.25], ["As", "2b", 0, 0, 0.5]], "relaxed_in": "r²SCAN+rVV10", "starting_structure": "a calculated one from the Open Quantum Materials Database"}, "values": {"host_band_gap_eV": 0.87, "stable_charges": [1, -1, -2, -3], "further_charges_may_be_stable": true, "transition_levels": [{"charges": "+1/-1", "above_valence_band_eV": 0.12, "below_conduction_band_eV": 0.76}, {"charges": "-1/-2", "above_valence_band_eV": null, "below_conduction_band_eV": null}, {"charges": "-2/-3", "above_valence_band_eV": null, "below_conduction_band_eV": null}]}, "ground_state": {"method": "r²SCAN+rVV10", "program": "our DFT code", "energy_above_hull_meV_per_atom": 15, "magnetic_order": "none"}, "notes_on_the_results": {"notes": ["VASP then ran HSE06 on five of the defect's structures and on the perfect cell, with the atoms held. Those are the states that were stable in r²SCAN or might become so, and the hybrid hasn't tested any other charge. The valence-band top is the perfect cell's highest level, moved by HSE06's own step from its k-point to the true top, and the gap of 0.9 eV is HSE06's by our DFT code. These values leave out spin–orbit coupling, which narrows the ground state's gap by 0.19 eV. The step from the perfect cell's highest filled level to the valence-band top is 0.24 eV, by two HSE06 runs in our DFT code on r²SCAN+rVV10's structures: the perfect supercell at its one k-point, and the crystal's own cell on a k-mesh. Having only one k-point shifts that level, usually downwards through the exact exchange, and counting the step from it cancels that error.", "A carrier is widely spread in the hybrid. In so small a cell its exchange with itself and the size correction then make its level too deep, so that isn't settled. In our tests such acceptors came out 0.15 to 0.35 eV deeper than measured.", "As the Fermi level rises through the gap, the defect's charge goes from +1 to −1, then −2, then −3. (+1/−1) lies 0.12 eV above the valence-band top and 0.76 eV below the conduction-band bottom. It takes more than one electron at once, but there the charge 0 lies 0.10 eV higher by a hydrogen-like estimate, so near that a negative U isn't shown. (−1/−2) isn't settled, and came out 0.50 eV above the valence-band top and 0.37 eV below the conduction-band bottom. (−2/−3) isn't settled, and came out 0.84 eV above the valence-band top and 0.04 eV below the conduction-band bottom.", "Counting from the valence-band top, the study from r²SCAN+rVV10's energies, in the same gap, has (+1/−1) at 0.03 eV; (−1/−2) at 0.38 eV; (−2/−3) at 0.68 eV.", "At a charge of −3, its nearest As (at first 2.47 Å away) moves about 0.2 Å inwards, and its 3 nearest Sb (at first 2.63 to 2.65 Å away) move about 0.35 Å inwards. At a charge of −2, with one unpaired electron and 44% of the atoms' spin on two Sb, its nearest As (at first 2.47 Å away) moves about 0.2 Å inwards, and its 3 nearest Sb (at first 2.63 to 2.65 Å away) move about 0.3 Å inwards. At a charge of −1, its nearest As (at first 2.47 Å away) moves about 0.25 Å inwards, and its 3 nearest Sb (at first 2.63 to 2.65 Å away) move about 0.3 Å inwards. At a charge of +1, one Sb atom nearby moves 2.3 Å, into the empty site, and then has 1 As at 2.67 Å and 2 Sb at 2.86 Å.", "At a charge of −1 and −2 a carrier has a wide orbital, which in so small a cell gains up to 0.10 eV too much by exchange with itself, so it may be bound that much less.", "At a charge of −1 or above, the vacancy's holes can bond the anions around it in many ways. So further starting structures brought those anions together, or moved one towards the empty site. The most promising new structures, if any, were also relaxed in r²SCAN+rVV10, and count where it finds them clearly lower. A still lower one isn't ruled out. That near the conduction-band bottom, and at so high a charge, (−2/−3) may not lie in the gap at all, given the error of the correction for the cell's size.", "At a charge of +1 it has in effect become Sb on Ga's site beside a vacancy of Sb. No barrier to that change was calculated, so a plain vacancy may persist, with other levels. Only the nearest neighbours are listed, so longer bonds may be left out."]}, "run_times": {"this_property": ["Our DFT code, r²SCAN single point, 2 runs (8 atoms): 8 s (75 k-points) and 8 s (200 k-points) on 4 vCPUs (Intel Xeon 6975P-C).", "Our DFT code, r²SCAN single point with band energies, 3 runs (8 atoms): from 7 s (147 k-points, bands at 3 k-points) to 19 s (147 k-points, bands at 70 k-points) on 4 vCPUs, summing to 34 s.", "Our DFT code, HSE06 single point with band energies (8 atoms, 75 k-points, bands at 1 k-point): 43 s on 16 vCPUs (AMD EPYC).", "Our DFT code, r²SCAN DFPT permittivity and Born charges with their ground state (8 atoms, 75 k-points): 12 min on 4 vCPUs (AMD EPYC).", "Our DFT code, r²SCAN DFPT Γ-point phonons with their ground state (8 atoms, 75 k-points): 5.8 min on 16 vCPUs (AMD EPYC).", "pydefect, finite-size charge corrections, 33 runs: 2 to 3 s each on 4 vCPUs, summing to 72 s.", "Our DFT code, HSE06 single point of the perfect supercell for the step to the valence-band top (48 atoms, 1 k-point): 10 s on 16 vCPUs (Intel Xeon).", "Our DFT code, HSE06 single point with band edges for the step to the valence-band top (8 atoms, 125 k-points): 8 s on 16 vCPUs (Intel Xeon).", "Its runs, timed or not, include those on the perfect crystal, and the semilocal search for the defect's structures."]}}